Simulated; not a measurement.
{"fragment": "CH4", "formula": "CH4", "covered_by": "CH3*, 7 in the cell, or 6.9 a nm²", "face": "Ru(0001)", "about": "Part of a network of reactions for the thermal atomic layer deposition of Ru on itself. The slab was cut from the crystal at rev-vdW-DF2's lattice (a = 2.711, c = 4.276 Å), and is 6.4 Å thick, with its lowest 50% of atoms held. In rev-vdW-DF2's tests of this slab with Cl, CO and an adatom, a finer k-mesh than the energies' moved an energy of adsorption by up to 0.01 eV (0.5%), a wider cell (where the site was the same) by 0.01 eV (0.6%), and more held layers by 0.07 eV (3.3%), where the percentages are of those energies' mean size.", "method": "Plane-wave PAW DFT in our DFT code. rev-vdW-DF2 made the structures and vibrations, from starts that learned potentials proposed, and r²SCAN+rVV10, optB88-vdW and RPBE are single points on those structures. optB88-vdW is close kin to rev-vdW-DF2, so their agreement shows little. RPBE has no dispersion, so it binds large fragments too weakly, to the slab and to each other. A star marks what is adsorbed. Energies are electronic, with no zero-point energy unless they say so. PET-MAD ran with D3 dispersion. The slab is Ru64, with its lowest 32 atoms held, in a cell of 1.02 nm² by 25 Å, with a dipole correction. Its k-mesh is 2×2 shifted for structures and 3×3 shifted for energies, which are extrapolated from a Gaussian smearing of 0.2 eV. Each energy had a search for lower electronic states. rev-vdW-DF2's also tested for a magnet, and the other methods have spin only where it found one. In a bond or a structure the slab's atoms are marked (s) and the layer's (l), and z is from the slab's highest atom under the layer alone. Atoms count as bonded within 1.22 times the sum of their covalent radii plus 0.1 Å, and hollows of different stacking aren't told apart. Wavenumbers are with the slab held still, so by the reduced mass the stretch of a bond to one of its atoms is too low, by up to about half where that atom is much the lighter. The layer is held still too, so the stretch of a heavy atom's bond to one of its light atoms can be several times too low. The layer's copies are spectators, and whatever the equation names is added to them. Every structure has that same count, which stay whole on the slab but are arranged anew, and its energy is taken against the layer alone, as its own search arranged it, which needn't be the lowest way. What is added can squeeze the spectators into the rest of a small cell, which can cost more than on a wide face at this coverage. Only a metal atom that is added, bare or in a complex, may bond to spectators, and not if one of its ligands is their like. Any other bond to one counts as another species, and so as another step. Whether such a layer would form, or last at a process's temperature, isn't tested here.", "the_layer_alone_in_rev-vdW-DF2": {"copies_by_their_bonds": {"C to 3 Ru": 4, "C to 1 Ru": 2, "C to 2 Ru": 1}}, "known_errors": ["Against 9 binding energies of H, O and small molecules on Ru, Rh and Ir, derived from measurements, the mean absolute error was 0.33 eV (29% of the mean size) in rev-vdW-DF2, 0.49 (43%) in r²SCAN+rVV10, 0.33 (29%) in optB88-vdW and 0.29 (25%) in RPBE. In rev-vdW-DF2, all of them were too strong. RPBE's error is mostly that of NH₃ and two alkanes, which it binds too weakly or not at all. In rev-vdW-DF2, 7 differences between them of over 0.2 eV (0.61 on average) were 25% off, and 100% had the right sign. So rev-vdW-DF2 missed our pass mark (0.2 eV and 25%, with differences under 50% off and 85% right in sign). Trends between faces are barely tested. No measured case had a halogen, a precursor or a large ligand, or was on Mo or a compound.", "That check is of clean faces. Among spectators only two values were checked, water's binding among O on Ru and CO's barrier to burning among O on Rh (with 0.44 of a layer, against the measured 0.5), and the mean absolute error was 0.18 eV (20% of the mean size) in rev-vdW-DF2, 0.33 (37%) in r²SCAN+rVV10, 0.18 (21%) in optB88-vdW and 0.27 (30%) in RPBE. These are too few for a pass.", "A lower arrangement may exist. A fragment that is no step's reactant has seldom had such a start.", "Of 161 random states and tops on covered faces, a search twice as long from another seed found one lower by over 0.1 eV for 29 (18%), by 1.12 eV at most, and only a higher one for 25. It found one for 1 of the 2 that had none.", "In 14 random cases with no spin in the narrower cells, VASP's r²SCAN+rVV10 gave the saddles' heights over their two ends within 0.008 eV of this program's on average (1.0% of their mean size), and 0.04 eV at worst."], "search": "The learned potential PET-MAD relaxed 72 starts, and then 32 changes to the lowest. Another learned potential relaxed the lowest again. DFT relaxed 5 of the proposed structures.", "reaction": "CH4(g) → CH4*", "its_energy_eV": {"covered": {"rev-vdW-DF2": -0.16, "r²SCAN+rVV10": -0.15, "optB88-vdW": -0.26, "RPBE": 0.15, "range": "0.41 eV, 228% of their mean size (0.11 eV without RPBE)", "signs": "differ, but only by RPBE's"}, "clean": {"rev-vdW-DF2": -0.13, "r²SCAN+rVV10": -0.18, "optB88-vdW": -0.16, "RPBE": 0.11}}, "rise_from_the_clean_face_eV": {"rev-vdW-DF2": -0.03, "r²SCAN+rVV10": 0.03, "optB88-vdW": -0.1, "RPBE": 0.05, "range": "0.15 eV, of values near zero (0.13 eV without RPBE)", "signs": "differ, but only by RPBE's"}, "in_rev-vdW-DF2": {"bonded": "no bond to the slab", "bonded_on_the_clean_face": "no bond to the slab", "bonds_to_the_slab_Å": "none, and the nearest contact is 2.69 Å", "own_bonds_Å": {"C1–H2": 1.1, "C1–H3": 1.1, "C1–H4": 1.1, "C1–H5": 1.1}, "bader_charge_e": -0.02, "bader_charges_e": {"C1": -0.01, "H2": -0.01, "H3": 0.0, "H4": 0.0, "H5": 0.0}, "work_function_eV": {"the_layer_alone": 4.08, "with_it": 4.2}, "wavenumbers_cm-1": "31 65 74 80 89 125 1277 1278 1281 1490 1493 2895 2993 3048 3050", "to_the_nearest_spectators_Å": ["H5–H(l) 2.92", "H3–H(l) 2.93", "C1–H(l) 3.18"], "structure_Å": "C1 0.00 0.00 3.71; H2 -0.05 0.03 2.61; H3 0.02 1.03 4.10; H4 0.91 -0.53 4.02; H5 -0.89 -0.52 4.09; H(l) -2.98 -0.36 2.07; H(l) -1.17 2.77 2.07; H(l) -0.73 -2.64 2.10"}, "run_times": ["a search for a fragment's layers with the learned potential PET-MAD (120 atoms): 2,572 s on 16 vCPUs (AMD EPYC).", "anneals by molecular dynamics, and relaxations with a learned potential, and not DFT (92 atoms): 92 s on one shared H100.", "relaxations with a learned potential, and not DFT, 2 runs (92 to 97 atoms): 1 to 2 s each on one shared H100.", "rev-vdW-DF2 relaxation of a slab in our DFT code, 9 runs (92 to 97 atoms): 46 to 389 s each on 16 vCPUs (AMD EPYC, Intel Xeon).", "rev-vdW-DF2 single point on a slab in our DFT code, with a search for lower electronic states, 4 runs (92 to 97 atoms): 80 to 707 s each on 16 vCPUs (AMD EPYC, Intel Xeon).", "a search for a fragment's poses with the learned potential PET-MAD (69 atoms): 65 s on 16 vCPUs (AMD EPYC).", "a search for a fragment's poses among spectators with the learned potential PET-MAD (97 atoms): 452 s on 16 vCPUs (Intel Xeon).", "r²SCAN+rVV10 single point on a slab in our DFT code, with a search for lower electronic states, 2 runs (92 to 97 atoms): 213 to 309 s each on 16 vCPUs (AMD EPYC, Intel Xeon).", "optB88-vdW single point on a slab in our DFT code, with a search for lower electronic states, 2 runs (92 to 97 atoms): 113 to 118 s each on 16 vCPUs (AMD EPYC).", "RPBE single point on a slab in our DFT code, with a search for lower electronic states, 2 runs (92 to 97 atoms): 46 to 98 s each on 16 vCPUs (AMD EPYC, Intel Xeon).", "rev-vdW-DF2 force constants of an adsorbate by finite differences in our DFT code (97 atoms): 1,887 s on 16 vCPUs (Intel Xeon)."]}